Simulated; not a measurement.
{"material": "amorphous SiO₂/largely crystalline HfO₂ with an oxide layer of 50% W and 50% Zr, at 10.9×10¹⁴ cations/cm²", "family": "thinner and thicker dipole layers between amorphous silica and largely crystalline hafnia", "design": {"dopant": "Zr", "codopant": "W", "share": 50, "cations": 12}, "added_cations_1e14_per_cm2": {"W": 5.44, "Zr": 5.44}, "method": "Learned potentials made this structure. NEP89 quenched the two films, and PET-MAD relaxed them, and then, with every mass set to 25 u, melted the middle of the stack at 5000 K, held it at 3200 K for 4.5 ps, cooled it to 1400 K in 9 ps and then to 100 K, and relaxed it. r²SCAN at 500 eV (PAW, Γ point, dipole correction) then relaxed it for up to 12 steps, towards 0.12 eV/Å. Atoms tagged 0 stayed where the potentials put them, and those tagged 2 moved as one body. The undoped stacks' and crystalline oxides' values were calculated beforehand in the DFT code, with the same PAW files. A threshold shift is the vacuum step of a blank, which is the same stack with a layer of HfO₂, less this stack's. The blank's layer has as many cations as this one. What HSE06 adds to the blank is taken from a blank with eight. No cell was tested for whether bonds still join the silica to the hafnia.", "check_against_measurements": "At this dose the method failed its check. With La, Al and Y, mean shifts from the blank were 0.37 V off, where predicting no shift gives 0.29, though the three came out in the measured order. From the stack with no layer, which wasn't the check's zero, they were 0.20 V off. The measured values were interpolated or scaled from other doses, and the other elements and quantities are unchecked at this one. No measured shift was compared for W. No measured shift was compared for Zr.", "limits": "There is no silicon channel, gate metal or fixed charge, and the layer was put at the interface by hand. The potentials have no explicit long-range electrostatics. PET-MAD's energies favour large dipoles more than r²SCAN's do, so it probably exaggerates differences between layers. The slab's free faces can set its gap. The melt's height is fixed by an assumed volume for each oxide, which the added thickness mostly repeats.", "note": "This is one small glass. Its step scatters from glass to glass by 0.6 to 1.2 V, depending on the layer, so only the mean of many is a prediction. A state's shares are as the DFT code divides it among the atoms, and another division would give other shares.", "zero_of_the_shifts": "The blank only adds HfO₂ to HfO₂, which should shift nothing, yet its vacuum step lies 0.41 ± 0.05 V from that of the stack with no layer, for an unknown cause. So the zero of these shifts is unsure by about that much, and those from the blank were mostly more negative than the measured ones. This layer's mean shift is negative from the blank and positive from the stack with no layer, so the calculation doesn't show which way it moves a threshold.", "threshold_shift_of_all_cells_V": {"mean": -0.16, "standard_error": 0.068, "cells": 128, "mean_from_the_stack_with_no_layer": 0.25}, "r2SCAN": {"vacuum_step_hafnia_less_silica_eV": -0.105, "slab_gap_eV": 2.315, "highest_filled_state_shares": {"O": 0.94, "Si": 0.0, "Hf": 0.04, "W": 0.01, "Zr": 0.01}, "lowest_empty_state_shares": {"O": 0.38, "Si": 0.02, "Hf": 0.01, "W": 0.58, "Zr": 0.01}, "threshold_shift_V": -1.673, "largest_force_left_eV_per_angstrom": 0.114, "dopants": {"W": {"effective_coordination_number": 4.48, "oxygen_bond_angstrom": 1.824, "share_of_its_oxygens_on_Si": 0.15, "share_of_its_oxygens_on_Hf": 0.37}, "Zr": {"effective_coordination_number": 5.22, "oxygen_bond_angstrom": 2.071, "share_of_its_oxygens_on_Si": 0.13, "share_of_its_oxygens_on_Hf": 0.5}}, "Si_O_Si_bridges": 44, "oxygens_on_one_Si": 8, "O_O_bonds": 0}, "structure_from_the_learned_potentials": {"cell_angstrom": [10.5, 10.5, 32.0], "elements": "O O O Si O O Si Si O O O O O O Si O O Si Si O O O Si O O Si Si Si Si O O O Si Si O O O O O O O O O Si O Si O O O O O O Si Si Si O Si O Si O Si O O Si O Si Si O O O O O O O Hf O O O Hf O O O Hf O O O O Hf Hf Hf O Hf Hf Hf O Hf Hf O Hf O Hf Hf O O O Hf Hf O O O O O Hf O O O Hf O O O Hf Hf O Hf O Hf Hf O O O O O O O O O Hf O O O O O O O O W O O O O O O O W O O Zr Zr Zr Zr O O O W O Zr O O O O O O O O O O O W Zr O O O O O W W", "tags": "001010111011001110000110000011110101011110001100110011000111111100001100212122211211121222112121112111212212211112122212222121111112221122221212111111111111111111111111111111111111111111", "positions_angstrom": [[1.993, 1.491, 9.084], [4.124, 2.274, 7.688], [0.618, 7.428, 15.069], [9.264, 4.665, 6.163], [8.556, 9.149, 10.507], [5.684, 2.677, 5.656], [4.66, 9.846, 9.723], [2.372, 3.387, 11.33], [7.936, 1.084, 10.434], [8.797, 4.752, 7.718], [6.814, 9.041, 12.731], [1.175, 5.93, 10.147], [2.145, 7.383, 8.148], [10.11, 0.345, 8.84], [7.431, 5.439, 11.041], [1.282, 1.358, 17.985], [3.348, 3.45, 10.041], [0.971, 0.713, 8.077], [4.201, 2.12, 6.082], [4.209, 0.537, 5.72], [8.827, 8.846, 6.173], [2.759, 2.145, 12.294], [8.635, 10.421, 9.468], [0.707, 1.694, 6.794], [6.186, 9.282, 6.152], [2.077, 8.446, 6.915], [9.853, 7.606, 6.483], [4.667, 9.713, 6.54], [3.49, 0.675, 12.09], [2.544, 7.435, 11.929], [9.056, 5.235, 11.064], [6.901, 4.695, 9.658], [0.854, 7.152, 9.112], [9.737, 3.755, 10.905], [7.365, 2.613, 7.787], [6.669, 4.726, 12.267], [4.688, 10.034, 8.129], [3.467, 8.812, 9.985], [9.314, 8.192, 13.394], [0.885, 8.444, 10.174], [2.257, 10.095, 11.915], [10.065, 7.369, 8.109], [2.804, 2.816, 5.509], [7.881, 3.848, 8.705], [4.34, 0.65, 10.678], [8.117, 1.659, 11.94], [1.689, 9.894, 7.52], [1.978, 3.761, 7.786], [0.808, 3.433, 10.938], [7.125, 6.994, 11.054], [3.549, 8.567, 6.24], [7.71, 10.076, 8.176], [2.247, 8.751, 11.015], [1.701, 6.088, 11.719], [2.926, 2.761, 8.655], [8.186, 3.61, 5.49], [1.425, 3.113, 6.4], [6.018, 9.18, 10.215], [6.309, 3.576, 13.355], [8.984, 0.517, 12.717], [7.153, 8.602, 11.194], [9.103, 2.913, 12.118], [4.41, 0.352, 13.366], [10.219, 6.917, 13.888], [9.304, 6.249, 5.747], [7.235, 2.443, 6.165], [7.643, 9.903, 6.566], [7.726, 0.898, 5.874], [9.111, 3.179, 9.551], [2.576, 4.77, 12.168], [0.268, 4.088, 5.83], [0.856, 7.983, 5.931], [8.341, 4.704, 26.457], [1.502, 4.815, 22.519], [1.797, 2.951, 26.081], [6.293, 4.006, 19.274], [8.338, 1.205, 26.453], [0.325, 9.952, 24.696], [9.712, 8.202, 24.982], [9.556, 1.127, 22.842], [5.422, 6.824, 19.307], [0.323, 2.954, 24.694], [6.028, 7.624, 17.561], [9.481, 8.161, 22.873], [9.224, 4.723, 22.712], [3.048, 9.959, 24.498], [4.175, 8.123, 22.851], [1.797, 9.952, 26.084], [1.798, 6.451, 26.077], [7.048, 6.452, 26.085], [6.435, 3.349, 21.782], [2.792, 2.965, 22.392], [4.463, 8.204, 24.98], [2.948, 9.904, 22.346], [3.092, 8.204, 26.45], [5.55, 8.028, 21.127], [8.3, 6.625, 22.202], [7.071, 0.969, 22.4], [7.044, 2.952, 26.082], [1.694, 1.07, 22.578], [8.181, 2.769, 22.409], [3.128, 6.523, 18.925], [0.648, 1.203, 26.51], [4.644, 9.953, 21.118], [3.092, 4.702, 26.448], [9.711, 1.202, 24.982], [0.294, 1.212, 21.131], [5.9, 8.206, 26.51], [5.573, 2.951, 24.692], [4.075, 7.075, 17.124], [9.27, 10.324, 20.508], [6.439, 6.11, 21.682], [5.466, 1.42, 21.264], [3.05, 6.454, 24.494], [9.306, 5.988, 20.411], [5.576, 6.454, 24.695], [4.459, 1.202, 24.982], [0.65, 4.705, 26.507], [1.347, 6.004, 20.024], [8.299, 9.953, 24.499], [7.046, 9.952, 26.082], [9.709, 4.703, 24.982], [8.342, 8.202, 26.455], [5.151, 4.735, 20.885], [0.65, 8.2, 26.508], [2.565, 6.609, 22.488], [0.188, 4.534, 21.0], [3.067, 8.592, 19.202], [4.094, 2.882, 20.855], [7.855, 8.288, 20.699], [6.368, 9.12, 18.945], [8.298, 6.452, 24.499], [0.326, 6.452, 24.688], [5.899, 4.702, 26.507], [9.424, 2.819, 20.841], [4.113, 4.646, 22.793], [4.462, 4.702, 24.978], [5.897, 1.202, 26.508], [3.044, 2.948, 24.495], [3.09, 1.204, 26.458], [6.793, 8.411, 22.736], [8.295, 2.956, 24.498], [4.162, 1.287, 22.907], [5.578, 9.953, 24.689], [3.896, 3.808, 16.528], [0.462, 2.803, 17.266], [1.744, 0.049, 20.201], [7.178, 4.014, 14.717], [3.954, 4.626, 18.903], [10.185, 10.268, 15.122], [9.047, 5.828, 14.256], [7.092, 7.157, 15.548], [9.023, 5.373, 16.875], [8.895, 9.862, 14.105], [3.817, 6.49, 20.95], [6.44, 1.194, 19.591], [2.531, 7.556, 15.806], [10.25, 6.401, 18.526], [6.254, 0.41, 17.843], [8.249, 9.757, 22.361], [3.917, 8.32, 14.531], [2.097, 9.439, 16.905], [1.415, 2.894, 20.83], [7.837, 5.529, 15.591], [10.31, 8.467, 18.911], [5.445, 9.434, 14.337], [1.53, 6.644, 17.558], [6.262, 5.315, 16.913], [0.245, 4.148, 18.496], [8.309, 10.37, 17.887], [2.801, 5.798, 14.816], [1.707, 8.348, 22.234], [1.29, 3.283, 15.713], [8.198, 7.477, 18.134], [9.386, 2.343, 16.804], [4.034, 0.51, 18.279], [7.437, 10.267, 15.026], [2.509, 10.16, 18.499], [3.076, 3.97, 14.784], [5.589, 9.385, 16.466], [0.438, 6.142, 12.689], [4.78, 3.552, 13.76], [6.779, 2.117, 12.736], [5.964, 2.377, 17.145], [5.358, 3.965, 17.735], [8.606, 9.077, 19.105]]}, "structure_after_r2SCAN": {"cell_angstrom": [10.5, 10.5, 32.0], "elements": "O O O Si O O Si Si O O O O O O Si O O Si Si O O O Si O O Si Si Si Si O O O Si Si O O O O O O O O O Si O Si O O O O O O Si Si Si O Si O Si O Si O O Si O Si Si O O O O O O O Hf O O O Hf O O O Hf O O O O Hf Hf Hf O Hf Hf Hf O Hf Hf O Hf O Hf Hf O O O Hf Hf O O O O O Hf O O O Hf O O O Hf Hf O Hf O Hf Hf O O O O O O O O O Hf O O O O O O O O W O O O O O O O W O O Zr Zr Zr Zr O O O W O Zr O O O O O O O O O O O W Zr O O O O O W W", "tags": "001010111011001110000110000011110101011110001100110011000111111100001100212122211211121222112121112111212212211112122212222121111112221122221212111111111111111111111111111111111111111111", "positions_angstrom": [[1.993, 1.491, 9.084], [4.124, 2.274, 7.688], [0.712, 7.131, 15.068], [9.264, 4.665, 6.163], [8.528, 9.044, 10.465], [5.684, 2.677, 5.656], [4.652, 9.826, 9.728], [2.414, 3.375, 11.343], [7.988, 0.996, 10.409], [8.797, 4.752, 7.718], [6.83, 8.932, 12.732], [1.18, 5.904, 10.087], [2.145, 7.383, 8.148], [10.11, 0.345, 8.84], [7.421, 5.337, 11.094], [1.231, 0.422, 18.226], [3.385, 3.389, 10.047], [0.971, 0.713, 8.077], [4.201, 2.12, 6.082], [4.209, 0.537, 5.72], [8.827, 8.846, 6.173], [2.804, 2.132, 12.338], [8.658, 10.344, 9.457], [0.707, 1.694, 6.794], [6.186, 9.282, 6.152], [2.077, 8.446, 6.915], [9.853, 7.606, 6.483], [4.667, 9.713, 6.54], [3.469, 0.61, 12.129], [2.58, 7.438, 11.844], [9.036, 5.107, 11.164], [6.9, 4.664, 9.672], [0.854, 7.152, 9.112], [9.747, 3.652, 10.943], [7.365, 2.613, 7.787], [6.663, 4.579, 12.294], [4.688, 10.034, 8.129], [3.397, 8.863, 9.926], [9.2, 7.873, 13.562], [0.843, 8.435, 10.166], [2.184, 10.109, 11.877], [10.065, 7.369, 8.109], [2.804, 2.816, 5.509], [7.881, 3.848, 8.705], [4.366, 0.598, 10.74], [8.173, 1.479, 11.934], [1.689, 9.894, 7.52], [1.978, 3.761, 7.786], [0.836, 3.394, 10.976], [7.114, 6.893, 11.094], [3.549, 8.567, 6.24], [7.71, 10.076, 8.176], [2.209, 8.763, 10.986], [1.752, 6.079, 11.641], [2.926, 2.761, 8.655], [8.186, 3.61, 5.49], [1.425, 3.113, 6.4], [5.97, 9.073, 10.221], [6.367, 3.34, 13.308], [8.953, 0.288, 12.72], [7.134, 8.504, 11.181], [9.178, 2.716, 12.125], [4.277, 0.147, 13.44], [10.268, 6.666, 13.907], [9.304, 6.249, 5.747], [7.235, 2.443, 6.165], [7.643, 9.903, 6.566], [7.726, 0.898, 5.874], [9.113, 3.165, 9.553], [2.667, 4.803, 12.041], [0.268, 4.088, 5.83], [0.856, 7.983, 5.931], [8.604, 3.711, 26.324], [1.78, 3.86, 22.408], [2.06, 1.958, 25.948], [6.666, 3.216, 19.126], [8.602, 0.211, 26.32], [0.589, 8.959, 24.563], [9.975, 7.208, 24.85], [9.802, 0.153, 22.713], [5.602, 6.294, 19.128], [0.587, 1.96, 24.561], [6.172, 6.95, 17.363], [9.764, 7.182, 22.709], [9.479, 3.732, 22.598], [3.312, 8.966, 24.365], [4.447, 7.165, 22.74], [2.061, 8.959, 25.95], [2.061, 5.457, 25.944], [7.312, 5.458, 25.952], [6.696, 2.331, 21.628], [3.075, 1.967, 22.271], [4.727, 7.211, 24.847], [3.201, 8.969, 22.2], [3.355, 7.211, 26.316], [5.805, 7.033, 21.131], [8.559, 5.639, 22.156], [7.337, -0.041, 22.143], [7.308, 1.958, 25.949], [1.943, 0.148, 22.541], [8.442, 1.779, 22.275], [3.396, 5.724, 18.829], [0.912, 0.21, 26.376], [4.956, 8.958, 20.958], [3.355, 3.708, 26.315], [9.975, 0.209, 24.849], [0.585, 0.286, 21.044], [6.164, 7.212, 26.377], [5.837, 1.958, 24.559], [4.273, 6.355, 16.937], [9.596, 9.413, 20.407], [6.758, 5.124, 21.418], [5.733, 0.405, 21.011], [3.314, 5.46, 24.361], [9.617, 5.15, 20.375], [5.839, 5.46, 24.562], [4.722, 0.208, 24.849], [0.914, 3.712, 26.374], [1.677, 5.143, 19.967], [8.563, 8.959, 24.366], [7.31, 8.959, 25.949], [9.973, 3.709, 24.849], [8.605, 7.209, 26.322], [5.41, 3.718, 20.82], [0.914, 7.206, 26.375], [2.831, 5.644, 22.343], [0.464, 3.61, 20.895], [3.259, 7.751, 19.074], [4.354, 1.887, 20.689], [7.918, 7.629, 20.506], [6.85, 8.465, 18.478], [8.562, 5.459, 24.366], [0.589, 5.458, 24.555], [6.163, 3.709, 26.374], [9.701, 1.882, 20.731], [4.404, 3.654, 22.666], [4.726, 3.709, 24.845], [6.161, 0.208, 26.375], [3.308, 1.954, 24.362], [3.354, 0.21, 26.325], [7.155, 7.295, 22.673], [8.559, 1.962, 24.365], [4.453, 0.301, 22.731], [5.841, 8.96, 24.556], [4.141, 3.372, 16.503], [0.581, 1.909, 17.383], [2.106, -0.892, 20.292], [7.396, 3.56, 14.596], [4.327, 3.837, 18.88], [10.238, 10.002, 15.02], [9.312, 5.376, 14.22], [7.426, 6.598, 15.583], [9.39, 4.616, 16.77], [8.868, 9.616, 14.113], [4.15, 5.535, 20.842], [6.7, 0.44, 19.288], [2.634, 6.894, 15.766], [10.5, 5.632, 18.507], [6.814, -0.259, 17.5], [8.535, 8.787, 22.231], [3.988, 7.785, 14.399], [2.283, 8.742, 16.822], [1.697, 1.962, 20.733], [8.143, 4.958, 15.575], [10.625, 7.652, 18.849], [5.331, 9.093, 14.308], [1.771, 5.86, 17.477], [6.598, 4.674, 16.871], [0.467, 3.296, 18.551], [8.826, 9.63, 17.728], [2.563, 5.09, 14.794], [1.992, 7.387, 22.146], [1.559, 2.325, 15.913], [8.542, 6.64, 18.101], [9.476, 1.628, 16.864], [4.162, -0.252, 18.262], [7.476, 10.045, 15.139], [2.693, 9.352, 18.472], [3.155, 3.321, 14.879], [5.661, 8.819, 16.294], [0.471, 6.174, 12.566], [4.861, 3.305, 13.768], [6.776, 1.916, 12.607], [6.134, 1.694, 16.906], [5.684, 3.264, 17.641], [8.883, 8.294, 18.962]]}, "run_times": ["melt and quench of 2 cells with the learned potential PET-MAD, 64 runs (186 atoms): 4,592 to 6,851 s each on 4 vCPUs (AMD EPYC).", "r²SCAN relaxation, 128 runs (186 atoms): 148 to 1,033 s each on 16 vCPUs (AMD EPYC, Intel Xeon).", "HSE06 single point, 4 runs (186 atoms): 611 to 1,264 s each on 16 vCPUs (AMD EPYC, Intel Xeon)."]}